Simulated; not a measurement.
{"formula": "Na3Mn2NpSe6", "space_group": "C2/m", "property": "Mössbauer parameters", "of": {"nucleus": "237Np"}, "method": {"name": "r²SCAN", "program": "dft", "known_error": "In our tests its isomer shifts missed 6 measured ones by 6 mm/s on average, of a range of 92."}, "notes": ["The parameters are for atoms at rest. They are calculated with harder PAW data than usual. Velocities are for the γ ray of 59.54 keV.", "The isomer shift is against NpAl₂, from the density at the nucleus by a straight line that is fitted to the measured shifts of 6 sites. So few sites, of which only one is in a metal, make the known error itself unsure. The one of Np(VI) was missed by 16 mm/s when it was left out of the fit. We haven't compared this nucleus's calculated couplings with measured ones.", "Spin–orbit coupling is left out, which can move the gradients at and beside Np. In our tests it moved some heavy elements' by next to nothing, and Bi's in Bi₂Se₃ by over half.", "The remaining notes are on the crystal's structure and ground state.", "A partly filled 5f shell has several states in r²SCAN, and a calculation can end in one that is up to 0.1 eV per atom above the lowest, with another gap and another ranking of the magnetic orders.", "The ground state's moments on neptunium are the spins alone, without the orbital moments that spin–orbit coupling brings. The real moments on neptunium, and their order, may be quite different, or they may vanish.", "r²SCAN puts the filled 5f levels of neptunium too high and the empty ones too low, which can close a gap.", "Without a U, r²SCAN can turn an insulating sulfide or selenide with moments into a metal, as r²SCAN did GaV₄S₈ in our tests, though most such metals had no gap in HSE06 either.", "r²SCAN can give a metal moments that are too large, or that the real one lacks, and can choose the wrong order."], "caution": "Some of these results are doubtful; see the notes after them.", "values": {"sites": {"Np": {"isomer_shift_mm_per_s": -2, "quadrupole_coupling_mm_per_s": null}}}, "structure": {"cell": {"a": 6.932, "b": 11.631, "c": 7.339, "beta": 108.73}, "sites": [["Na", "2a", 0, 0, 0], ["Na", "4g", 0, 0.3377, 0], ["Mn", "4h", 0, 0.1693, 0.5], ["Np", "2d", 0, 0.5, 0.5], ["Se", "4i", 0.2185, 0, 0.7121], ["Se", "8j", 0.2395, 0.3244, 0.723]], "relaxed_in": "r²SCAN", "starting_structure": "a calculated one from the Alexandria database"}, "ground_state": {"method": "r²SCAN", "program": "dft", "energy_above_hull_meV_per_atom": 6, "magnetic_order": "antiferromagnetic"}, "notes_on_the_results": {"notes": ["At Np the quadrupole coupling comes out as 27.56 mm/s in size. That isn't given as a value, since a coarser mesh of k-points changes it by 27.34 mm/s.", "No quadrupole coupling is given as a value, since the f shell may be partly filled, and this calculation can't be relied on for which of its orbitals are filled.", "No hyperfine field is given, since at Np it usually comes mostly from the 5f electrons' orbital moment, which needs spin–orbit coupling."]}, "run_times": {"this_property": ["r²SCAN single point with electric field gradients, 2 runs (24 atoms, spin-polarised, 800 eV cutoff): 17 min (168 k-points) and 21 min (384 k-points) on 32 vCPUs (Intel Xeon)."]}}